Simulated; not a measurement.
{"formula": "K3PaU2As6", "space_group": "C2/m", "property": "relaxed structure and formation energy", "method": {"name": "r²SCAN+rVV10", "program": "dft", "known_error": "On compounds of Pa to Cm in our tests, with or without rVV10, it missed over 50 measured formation enthalpies by 0.07 to 0.08 eV per atom and 147 volumes by 2.2% on average. Its competing phases and elements may have used any of our builds. Put on one zero, their energies agreed within 0.13 meV per atom in nine of ten, but about one magnetic run in fifty ended in another state."}, "notes": ["A learned potential took the relaxation's first steps, and DFT finished it. No distortion of lower symmetry was looked for, except any that an order of spins or orbitals brings, so the crystal may be unstable against one.", "The values with spin–orbit coupling rest on a further run, with no atom moved and the spins started along c. All the others leave it out. With Pa to Cm we haven't tested the coupling's effect on the formation energy against measurement, and it can differ much between functionals and between programs.", "The hull is built from a list of measured and predicted phases of these elements, in the same method. Most of those were relaxed by a learned potential and then loosely by DFT, which in a few left the potential's cell as it was.", "In our tests the cohesive energies of Th to Cm missed by up to 1 eV per atom.", "A label such as K1 counts that element's sites, in the structure's order.", "Our list of phases has no other structure of this formula, so none was compared.", "Few compounds of Pa have been made, so a missing competing phase is likelier than usual.", "A partly filled 5f shell has several states in r²SCAN, and a calculation can end in one that is up to 0.1 eV per atom above the lowest, with another gap and another ranking of the magnetic orders.", "The moments on uranium are the spins alone, without the orbital moment, which opposes the spin and is usually as large or larger. The real moments on uranium, and their order, may be quite different, or they may vanish.", "Protactinium and uranium have no stable isotopes, so this crystal is radioactive.", "r²SCAN+rVV10 can choose the wrong magnetic order, or give one to a crystal that really has none."], "caution": "Some of these results are doubtful; see the notes after them.", "values": {"formation_energy_eV_per_atom": -0.883, "energy_above_hull_meV_per_atom": 26, "cohesive_energy_eV_per_atom": 4.22, "band_gap_eV": 0.86, "gap_is_direct": false, "least_direct_gap_eV": 0.88, "density_g_per_cm3": 6.01, "volume_Å3_per_atom": 29.32, "magnetic_order": "antiferromagnetic", "kind_of_order_is_decided_in_this_method": true, "net_moment_μB_per_formula_unit": 0.0, "formation_energy_with_spin_orbit_eV_per_atom": -0.906, "band_gap_with_spin_orbit_eV": 0.77, "dimensions_of_bonding": 3, "is_polar": false, "nearest_neighbours_Å": {"U–As": 2.83, "Pa–As": 2.85, "K–As": 3.37}, "neighbours": {"K1": "6 As (2 at 3.37 and 4 at 3.39 Å) [KAs₆ octahedron, angles 78 to 102°]", "K2": "6 As (2 at 3.38 and 4 at 3.39 Å) [KAs₆ octahedron, angles 78 to 102°]", "Pa": "6 As at 2.85 Å [PaAs₆ octahedron, angles 83 to 97°]", "U": "6 As at 2.83 Å [UAs₆ octahedron, angles 83 to 97°]", "As1": "2 U at 2.83 Å, 1 Pa at 2.85 Å and 3 K (1 at 3.37 and 2 at 3.39 Å)", "As2": "2 U at 2.83 Å, 1 Pa at 2.85 Å and 3 K (1 at 3.38 and 2 at 3.39 Å)"}, "lowest_mixture_of_other_formulas": [{"formula": "KAs", "space_group": "P2_12_12_1", "share_of_atoms": 0.333, "formation_energy_eV_per_atom": -0.592, "structure_is_from": "the Materials Project"}, {"formula": "UAs", "space_group": "R-3m", "share_of_atoms": 0.333, "formation_energy_eV_per_atom": -1.139, "structure_is_from": "the Materials Project"}, {"formula": "KPaAs2", "space_group": "R-3m", "share_of_atoms": 0.333, "formation_energy_eV_per_atom": -0.997, "structure_is_from": "Alexandria"}], "energy_above_that_mixture_meV_per_atom": 26}, "structure": {"cell": {"a": 7.357, "b": 12.743, "c": 7.897, "beta": 108.09}, "sites": [["K", "2a", 0, 0, 0], ["K", "4g", 0, 0.3334, 0], ["Pa", "2d", 0, 0.5, 0.5], ["U", "4h", 0, 0.1666, 0.5], ["As", "4i", 0.2283, 0, 0.6896], ["As", "8j", 0.2306, 0.3325, 0.6895]], "relaxed_in": "r²SCAN+rVV10", "before_relaxation": {"source": "a calculated one from the Alexandria database", "space_group": "C2/m", "cell": {"a": 7.401, "b": 12.818, "c": 7.997, "beta": 107.97}, "sites": [["K", "2a", 0, 0, 0], ["K", "4g", 0, 0.3336, 0], ["Pa", "2d", 0, 0.5, 0.5], ["U", "4h", 0, 0.1667, 0.5], ["As", "4i", 0.2262, 0, 0.6858], ["As", "8j", 0.2298, 0.3322, 0.6858]]}}, "notes_on_the_results": {"notes": ["Through its 6 As, Pa shares edges with 6 U. Through its 6 As, U shares edges with 3 Pa and 3 U. That count leaves out K.", "The formation energy is relative to bcc K, tetragonal Pa, α-U and grey As.", "The band gap is indirect, from the zone-boundary point k = (0, 1, 0) to the zone-boundary point k = (0, 1, 0.5). The least direct gap lies at the zone-boundary point k = (0.5, 0.5, −0.5). Here k is in the reciprocal axes of the conventional cell.", "Spin–orbit coupling changes the gap by at most a third, and on average narrows the direct gaps by under a third of the least one, so the bands are taken not to be inverted by it.", "At its size, the gap in r²SCAN+rVV10 is typically 20 to 40% too narrow, by our tests, and can be under half the real one."]}, "run_times": {"relaxation_and_ground_state": ["The learned potential PET-OMat, first guess at the structure, which DFT may not use (12 atoms): 9 s on 4 vCPUs (AMD EPYC).", "r²SCAN+rVV10 single point, 3 runs (12 atoms): from 12 s (4×4×4 k-mesh, light settings) to 39 s (3×3×3 k-mesh, spin-polarised) on 4 vCPUs, summing to 81 s.", "r²SCAN+rVV10 single point, 15 runs (spin-polarised): from 18 s (12 atoms, 4×4×4 k-mesh, light settings) to 56 s (24 atoms, 32 k-points, light settings) on 16 vCPUs (Intel Xeon), summing to 8.1 min.", "r²SCAN+rVV10 relaxation, 3 runs (12 atoms, spin-polarised): from 2.8 min (63 k-points, 5 steps) to 4.8 min (4×4×4 k-mesh, 5 steps) on 16 vCPUs (Intel Xeon), summing to 11 min.", "r²SCAN+rVV10 single point with band energies, 3 runs (12 atoms, spin-polarised): from 22 s (36 k-points, bands at 10 k-points) to 75 s (108 k-points, bands at 112 k-points) on 16 vCPUs, summing to 2.0 min.", "r²SCAN+rVV10+SOC single point with band energies, 2 runs (12 atoms, 36 k-points): 66 s (bands at 10 k-points) and 76 s (with a search for the band edges over many further k-points) on 16 vCPUs (Intel Xeon).", "Together these used 6.3 vCPU-hours."]}}